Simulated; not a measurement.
{"property": "hyperfine couplings of a paramagnetic defect, as ESR and ENDOR would see them", "host": "β-Ga₂O₃", "formula": "Ga2O3", "defect": "Ca on a site of Ga next to an interstitial Ga", "symbol": "Ca_Ga–Ga_i", "charge": 1, "spin_S": "1/2", "lies_on": "site 2 of Ga's 2 kinds (6 O at a mean 2.00 Å in the crystal)", "method": "Every coupling is calculated by DFT, and not measured, in the plane-wave PAW program VASP 6.6.1 (a patched build), with the tensors as in Szász, Hornos, Marsman and Gali (Phys. Rev. B 88, 075202). Each is under its method's name: the screened hybrid HSE06; DD-PBE0, an unscreened hybrid with a share of 1/ε∞ = 0.265 of exact exchange (with ε∞ from r²SCAN in our DFT code); the meta-GGA r²SCAN; or the GGA PBEsol. With less exact exchange a trapped carrier tends to spread further. The cell has 170 sites, on r²SCAN's lattice from our DFT code, with one mean-value k-point, a cutoff of 405 eV and the PAW files Ca_sv_GW, Ga_d_GW and O. The starting structure and the spin came from an earlier search over sites, shapes and spins, in r²SCAN and HSE06 in our DFT code. HSE06 relaxed it at that spin, aiming at forces under 0.05 eV/Å. Each method was then made self-consistent at that one structure and spin, from HSE06's orbitals. To show the one k-point's error, which is probably smaller in the hybrids, PBEsol was also run on a 2×2×2 Monkhorst–Pack mesh. The contact term includes VASP's perturbative term for the core's polarisation at O, which VASP finds with a GGA's potential in every method. It leaves out the frozen core's polarisation at Ca and Ga. The calculation is scalar-relativistic, with no spin–orbit coupling, and so has no g shift and no orbital term. It has no vibrations either. Nuclear spins, moments and abundances are from EasySpin's table, after Stone (IAEA INDC(NDS)-0658 and 0650).", "lab_check": "For nuclei other than transition-metal guests' own, the method passed its check against 73 measured couplings of 45 centres: HSE06's median error in a coupling's size was 7%, with 65 within 30%. DD-PBE0's was 7%, r²SCAN's 10% and PBEsol's 19%. HSE06's median error in 16 measured quadrupole couplings' sizes was 8%, and 58 of 71 centres had the point group of their source's model. Signs weren't checked, and many of the measured values were read from abstracts or from others' tables. Another 8 measured centres have no finished calculation.", "known_error": "In tests in HSE06 on a few centres, the largest coupling of the atom with the most spin changed by up to 7% in a cell twice as large (5 centres, in SiC, AlN, Si₃N₄ and HfO₂), by up to 3% with a higher cutoff and finer grids (9 centres), and by under 1% when relaxed further (10). In the first two of those tests, weaker couplings changed by up to 11% and 6%. All of those were at the Γ point. For five more centres in smaller cells of InGaZnO₄, In₂O₃ and ZnO, three of them at a mean-value point, the higher cutoff and finer grids changed none by over 4%. In narrower gaps the spin reaches further, and the errors are larger: for Se⁺ in Si, in PBEsol, 512 sites on a mesh changed the nearest Si's coupling by about 20%, and a weaker one by over a factor of two. Each PAW file was tested on a few small radicals or free ions, against all-electron X2C in PySCF in the same functional, with the coupling's operator by our own code. Each isotope below has VASP's error in a for the worst test with s-like spin, and for the worst with pure p or d spin, whose a comes from polarisation alone, where there was such a test. Those errors are percentages of the all-electron HSE06 value, and a positive one lies on the side away from zero. With p or d spin, much of r²SCAN's and PBEsol's difference from HSE06 in a is this error in the core's treatment, so b and the atoms' spins compare the functionals more fairly. The field gradients weren't tested in that way. Quadrupole couplings of B, Zn, Ga, Ge and In may be somewhat off. Searching 61 defects again, with three times the random moves, found a lower state at 7 of their 183 stable charges (4%).", "definitions": "Couplings are for H = S·A·I, with the state's whole spin S, and include the sign of the isotope's magnetic moment. The isotropic part a is the contact term. The axial part b is half of the dipolar principal value of largest size, so an axial tensor has a + 2b along its axis and a − b across it. At g = 2, 28.0 MHz splits a line by 1 mT. Vzz is the electric field gradient's principal value of largest size, and η is |Vxx − Vyy|/|Vzz|. In the methods other than HSE06, b and Vzz are from the principal values whose axes lie nearest to HSE06's. An atom's spin is the net spin, in electrons, of all the space that is nearer to it than to any other atom, so a vacancy's is shared among its neighbours. The parts by angular momentum are those within its PAW sphere, which misses much of a diffuse orbital and can take in some of a neighbour's. Places are in Å from the defect's middle. They and the axes are in the Cartesian frame of the primitive cell below. A small v is a vacancy.", "notes": ["In the search this charge was never the lowest, at any Fermi level in the gap, so it would be seen only out of equilibrium, as after light or irradiation."], "structure_in_HSE06": {"in_words": "One Ga lies between the sites, with 4 O at 1.86 to 1.93 Å and 1 Ga at 2.47 Å. One Ca lies on a 6-fold site of Ga, with 6 O at 2.16 to 2.30 Å. One Ga lies between the sites, with 4 O at 1.82 to 2.12 Å and 1 Ga at 2.47 Å. A 6-fold site of Ga is empty, 1.39 Å from the Ga, 4.87 Å from the Ca and 1.08 Å from the Ga. A host's atom between the sites, with an empty site beside it, has sometimes just swung aside, with its bonds whole.", "atoms_as_element_x_y_z_spin": ["Ga -0.21 0.42 0.01 0.18", "Ca -2.27 -1.17 2.51 0.00", "Ga 1.64 0.38 -1.62 0.28", "O 3.01 0.38 -0.43 0.06", "O 0.49 2.09 0.43 0.09", "O 0.38 -1.29 0.48 0.09", "O 1.05 1.99 -2.41 0.07", "O 1.05 -1.25 -2.39 0.07", "O -1.78 0.58 1.11 0.00", "O -1.27 0.37 -1.59 0.07", "O 3.11 0.36 -3.16 0.00", "O -4.40 -1.17 2.20 0.00", "O -1.85 -2.96 1.35 0.00", "O -0.23 -1.14 3.48 0.00", "O -2.41 0.54 4.05 0.00", "O -2.42 -2.83 4.11 0.00", "Ga -2.80 0.38 -0.46 0.00"]}, "spin_on_all_atoms_by_element": {"HSE06": {"Ca": 0.0, "Ga": 0.51, "O": 0.49}, "DD-PBE0": {"Ca": 0.0, "Ga": 0.51, "O": 0.49}, "r²SCAN": {"Ca": 0.0, "Ga": 0.49, "O": 0.51}, "PBEsol": {"Ca": 0.0, "Ga": 0.46, "O": 0.54}, "PBEsol on the mesh": {"Ca": 0.0, "Ga": 0.46, "O": 0.54}}, "isotopes": {"⁶⁹Ga": {"I": "3/2", "γ/2π_MHz/T": 10.248, "Q_barn": 0.171, "natural_abundance_percent": 60.108, "tests_on_radicals": {"with s-like spin": {"all_electron_a_in_HSE06_MHz": 1783, "VASP's_error_percent": {"HSE06": -1, "r²SCAN": -3, "PBEsol": 0}}, "with pure p spin": {"all_electron_a_in_HSE06_MHz": -310, "VASP's_error_percent": {"HSE06": 22, "r²SCAN": 31, "PBEsol": 5}}, "VASP's_error_in_b_in_HSE06_percent": -2}}, "⁴³Ca": {"I": "7/2", "γ/2π_MHz/T": -2.869, "Q_barn": -0.0408, "natural_abundance_percent": 0.135, "tests_on_radicals": {"with s-like spin": {"all_electron_a_in_HSE06_MHz": -299, "VASP's_error_percent": {"HSE06": 2, "r²SCAN": 3, "PBEsol": 3}}, "VASP's_error_in_b_in_HSE06_percent": -3}}, "¹⁷O": {"I": "5/2", "γ/2π_MHz/T": -5.774, "Q_barn": -0.0256, "natural_abundance_percent": 0.038, "tests_on_radicals": {"with s-like spin": {"all_electron_a_in_HSE06_MHz": -275, "VASP's_error_percent": {"HSE06": 3, "r²SCAN": 15, "PBEsol": 6}}, "with pure p spin": {"all_electron_a_in_HSE06_MHz": -58.8, "VASP's_error_percent": {"HSE06": 5, "r²SCAN": 69, "PBEsol": 19}}, "VASP's_error_in_b_in_HSE06_percent": 2}}}, "about_the_shells": "No symmetry was imposed on the runs. The approximate point group has those of the crystal's operations that keep the nearby atoms within 0.07 Å (0.2 Å in a flexible network, if its bonds match), and the main spins and their couplings within 15%, in HSE06 or on a mesh if one was run. Spins and tensors are averaged over it, since the supercell and its k-point often have less symmetry than the defect. Where they split like nuclei by more than that, the group found is too low. A shell is the nuclei of one element that lie about as far from the defect's middle and whose principal values match within about 5% of the largest, by symmetry or by chance. Its values are their mean, and its place, neighbours and axis are those of one of them. Only the defect's own atoms, those with the most spin and the most strongly coupled are given, and none that lies nearly as close to the defect's image in the next cell. The values are for one frozen structure, whose spin can be gathered on fewer atoms than ESR finds. A real centre that hops or tunnels between like distortions shows their average, and one on another of the host's sites may differ.", "approximate_point_group": "C1", "shells": [{"nucleus": "⁶⁹Ga", "count": 1, "role": "the defect's own and the one with the most spin in HSE06", "place_Å": "1.64 0.38 -1.62", "neighbours": "4 O at 1.82 to 2.12 Å and 1 Ga at 2.47 Å", "spin_on_each_atom": {"HSE06": 0.283, "DD-PBE0": 0.284, "r²SCAN": 0.265, "PBEsol": 0.218, "PBEsol on the mesh": 0.219}, "spin_in_its_sphere_in_HSE06": {"s": 0.108, "p": 0.1, "d": 0.025}, "isotropic_a_MHz": {"HSE06": 2136, "DD-PBE0": 2147, "r²SCAN": 2070, "PBEsol": 1800, "PBEsol on the mesh": 1808}, "axial_b_MHz": {"HSE06": 73.5, "DD-PBE0": 74.7, "r²SCAN": 69.0, "PBEsol": 52.7, "PBEsol on the mesh": 53.0}, "principal_values_in_HSE06_MHz": [2283, 2064, 2061], "axis_of_b_in_HSE06": "0.75 0.00 -0.66", "quadrupole_coupling_eQVzz/h_MHz": {"HSE06": -17.4, "DD-PBE0": -17.3, "r²SCAN": -17.7, "PBEsol": -20.6, "PBEsol on the mesh": -20.5}, "η_in_HSE06": 0.53}, {"nucleus": "⁶⁹Ga", "count": 1, "role": "the defect's own", "place_Å": "-0.21 0.42 0.01", "from_the_nearest_atom_with_the_most_spin_Å": 2.47, "neighbours": "4 O at 1.86 to 1.93 Å and 1 Ga at 2.47 Å", "spin_on_each_atom": {"HSE06": 0.184, "DD-PBE0": 0.185, "r²SCAN": 0.171, "PBEsol": 0.144, "PBEsol on the mesh": 0.144}, "spin_in_its_sphere_in_HSE06": {"s": 0.053, "p": 0.056, "d": 0.029}, "isotropic_a_MHz": {"HSE06": 1037, "DD-PBE0": 1040, "r²SCAN": 1013, "PBEsol": 932, "PBEsol on the mesh": 938}, "axial_b_MHz": {"HSE06": 50.0, "DD-PBE0": 50.9, "r²SCAN": 46.4, "PBEsol": 34.7, "PBEsol on the mesh": 34.8}, "principal_values_in_HSE06_MHz": [1136, 990, 983], "axis_of_b_in_HSE06": "0.75 -0.04 -0.66", "quadrupole_coupling_eQVzz/h_MHz": {"HSE06": 23.6, "DD-PBE0": 23.8, "r²SCAN": 22.8, "PBEsol": 21.1, "PBEsol on the mesh": 21.1}, "η_in_HSE06": 0.32}, {"nucleus": "⁴³Ca", "count": 1, "role": "the defect's own", "place_Å": "-2.27 -1.17 2.51", "from_the_nearest_atom_with_the_most_spin_Å": 5.9, "neighbours": "6 O at 2.16 to 2.30 Å", "spin_on_each_atom": {"HSE06": 0.0, "DD-PBE0": 0.0, "r²SCAN": 0.0, "PBEsol": 0.0, "PBEsol on the mesh": 0.0}, "isotropic_a_MHz": {"HSE06": -0.04, "DD-PBE0": -0.03, "r²SCAN": -0.09, "PBEsol": -0.35, "PBEsol on the mesh": -0.47}, "axial_b_MHz": {"HSE06": -0.04, "DD-PBE0": -0.04, "r²SCAN": -0.04, "PBEsol": -0.04, "PBEsol on the mesh": -0.04}, "principal_values_in_HSE06_MHz": [-0.13, 0.01, 0.0], "quadrupole_coupling_eQVzz/h_MHz": {"HSE06": -3.13, "DD-PBE0": -3.14, "r²SCAN": -3.11, "PBEsol": -3.02, "PBEsol on the mesh": -3.02}, "η_in_HSE06": 0.19}, {"nucleus": "¹⁷O", "count": 1, "place_Å": "0.49 2.09 0.43", "from_the_nearest_atom_with_the_most_spin_Å": 2.91, "neighbours": "3 Ga at 1.84 to 1.94 Å", "spin_on_each_atom": {"HSE06": 0.088, "DD-PBE0": 0.089, "r²SCAN": 0.087, "PBEsol": 0.081, "PBEsol on the mesh": 0.081}, "spin_in_its_sphere_in_HSE06": {"s": 0.01, "p": 0.064}, "isotropic_a_MHz": {"HSE06": -89.6, "DD-PBE0": -90.0, "r²SCAN": -90.4, "PBEsol": -82.0, "PBEsol on the mesh": -82.0}, "core's_part_of_a_in_HSE06_MHz": 9.87, "axial_b_MHz": {"HSE06": -13.6, "DD-PBE0": -13.7, "r²SCAN": -13.4, "PBEsol": -11.5, "PBEsol on the mesh": -11.6}, "principal_values_in_HSE06_MHz": [-117, -76.1, -76.0], "axis_of_b_in_HSE06": "-0.14 0.87 0.48", "quadrupole_coupling_eQVzz/h_MHz": {"HSE06": 6.04, "DD-PBE0": 6.02, "r²SCAN": 5.88, "PBEsol": 5.96, "PBEsol on the mesh": 5.94}, "η_in_HSE06": 0.29}, {"nucleus": "¹⁷O", "count": 1, "place_Å": "0.38 -1.29 0.48", "from_the_nearest_atom_with_the_most_spin_Å": 2.96, "neighbours": "3 Ga at 1.86 to 1.99 Å", "spin_on_each_atom": {"HSE06": 0.088, "DD-PBE0": 0.088, "r²SCAN": 0.087, "PBEsol": 0.082, "PBEsol on the mesh": 0.082}, "spin_in_its_sphere_in_HSE06": {"s": 0.01, "p": 0.064}, "isotropic_a_MHz": {"HSE06": -87.5, "DD-PBE0": -87.8, "r²SCAN": -88.7, "PBEsol": -82.0, "PBEsol on the mesh": -81.9}, "core's_part_of_a_in_HSE06_MHz": 9.9, "axial_b_MHz": {"HSE06": -13.5, "DD-PBE0": -13.6, "r²SCAN": -13.4, "PBEsol": -11.6, "PBEsol on the mesh": -11.6}, "principal_values_in_HSE06_MHz": [-114, -74.1, -73.9], "axis_of_b_in_HSE06": "0.21 0.84 -0.50", "quadrupole_coupling_eQVzz/h_MHz": {"HSE06": 5.77, "DD-PBE0": 5.76, "r²SCAN": 5.58, "PBEsol": 5.62, "PBEsol on the mesh": 5.6}, "η_in_HSE06": 0.27}, {"nucleus": "¹⁷O", "count": 1, "place_Å": "-1.27 0.37 -1.59", "from_the_nearest_atom_with_the_most_spin_Å": 2.92, "neighbours": "4 Ga at 1.90 to 2.11 Å", "spin_on_each_atom": {"HSE06": 0.07, "DD-PBE0": 0.07, "r²SCAN": 0.068, "PBEsol": 0.063, "PBEsol on the mesh": 0.064}, "spin_in_its_sphere_in_HSE06": {"s": 0.009, "p": 0.047}, "isotropic_a_MHz": {"HSE06": -79.7, "DD-PBE0": -80.0, "r²SCAN": -80.4, "PBEsol": -76.0, "PBEsol on the mesh": -75.6}, "core's_part_of_a_in_HSE06_MHz": 7.07, "axial_b_MHz": {"HSE06": -10.0, "DD-PBE0": -10.2, "r²SCAN": -9.76, "PBEsol": -8.3, "PBEsol on the mesh": -8.53}, "principal_values_in_HSE06_MHz": [-99.8, -69.7, -69.7], "axis_of_b_in_HSE06": "0.87 0.02 0.49", "quadrupole_coupling_eQVzz/h_MHz": {"HSE06": -2.08, "DD-PBE0": -2.08, "r²SCAN": -1.93, "PBEsol": -1.88, "PBEsol on the mesh": -1.87}, "η_in_HSE06": 0.6}, {"nucleus": "¹⁷O", "count": 1, "place_Å": "3.01 0.38 -0.43", "from_the_nearest_atom_with_the_most_spin_Å": 1.82, "neighbours": "3 Ga at 1.82 to 1.84 Å", "spin_on_each_atom": {"HSE06": 0.056, "DD-PBE0": 0.056, "r²SCAN": 0.054, "PBEsol": 0.051, "PBEsol on the mesh": 0.051}, "spin_in_its_sphere_in_HSE06": {"s": 0.009, "p": 0.036}, "isotropic_a_MHz": {"HSE06": -83.2, "DD-PBE0": -83.5, "r²SCAN": -83.3, "PBEsol": -77.7, "PBEsol on the mesh": -76.9}, "core's_part_of_a_in_HSE06_MHz": 4.92, "axial_b_MHz": {"HSE06": -7.95, "DD-PBE0": -8.07, "r²SCAN": -7.78, "PBEsol": -6.61, "PBEsol on the mesh": -6.71}, "principal_values_in_HSE06_MHz": [-99.1, -75.3, -75.3], "axis_of_b_in_HSE06": "0.96 0.01 0.26", "quadrupole_coupling_eQVzz/h_MHz": {"HSE06": 6.16, "DD-PBE0": 6.15, "r²SCAN": 6.05, "PBEsol": 6.16, "PBEsol on the mesh": 6.16}, "η_in_HSE06": 0.02}, {"nucleus": "¹⁷O", "count": 1, "place_Å": "1.05 -1.25 -2.39", "from_the_nearest_atom_with_the_most_spin_Å": 1.89, "neighbours": "4 Ga at 1.89 to 2.11 Å", "spin_on_each_atom": {"HSE06": 0.066, "DD-PBE0": 0.066, "r²SCAN": 0.064, "PBEsol": 0.06, "PBEsol on the mesh": 0.061}, "spin_in_its_sphere_in_HSE06": {"s": 0.008, "p": 0.047}, "isotropic_a_MHz": {"HSE06": -74.1, "DD-PBE0": -74.2, "r²SCAN": -75.3, "PBEsol": -72.7, "PBEsol on the mesh": -72.6}, "core's_part_of_a_in_HSE06_MHz": 7.14, "axial_b_MHz": {"HSE06": -10.0, "DD-PBE0": -10.1, "r²SCAN": -9.74, "PBEsol": -8.45, "PBEsol on the mesh": -8.5}, "principal_values_in_HSE06_MHz": [-94.1, -64.2, -64.0], "axis_of_b_in_HSE06": "0.03 0.80 0.59", "quadrupole_coupling_eQVzz/h_MHz": {"HSE06": 1.85, "DD-PBE0": 1.84, "r²SCAN": 1.82, "PBEsol": 1.96, "PBEsol on the mesh": 1.94}, "η_in_HSE06": 0.51}], "agreement_between_methods": {"about": "Each is against HSE06. The overlap is 1 − Σ|s − s′|/Σ(|s| + |s′|) over all atoms, and is 1 where their spins are the same. The counts and the mean are over the shells above that have a principal value of 5 MHz or more in HSE06, and the mean is of the changes' sizes, in the principal value whose axis lies nearest to that of HSE06's largest. DD-PBE0 has nearly HSE06's share of exact exchange in this host, so their agreement is little test.", "DD-PBE0": {"overlap_of_the_atoms'_spins": 0.99, "shells_with_the_same_sign_of_a": "7 of 7", "same_strongest_shell": true, "mean_change_in_the_largest_principal_value_percent": 1}, "r²SCAN": {"overlap_of_the_atoms'_spins": 0.96, "shells_with_the_same_sign_of_a": "7 of 7", "same_strongest_shell": true, "mean_change_in_the_largest_principal_value_percent": 1}, "PBEsol": {"overlap_of_the_atoms'_spins": 0.86, "shells_with_the_same_sign_of_a": "7 of 7", "same_strongest_shell": true, "mean_change_in_the_largest_principal_value_percent": 10}}, "host_crystal": {"space_group": "C2/m", "primitive_cell_Å": ["0.0000 3.0398 0.0000", "-1.3888 0.0000 5.6410", "6.1283 -1.5199 0.0022"], "supercell_matrix": [[-2, -2, -1], [-4, 1, 0], [1, -1, -2]], "nearest_image_Å": 12.6}, "run_times": ["a rough start in PBEsol or PBEsol+U, an HSE06 relaxation, and the couplings in HSE06 and then in the three other methods, and in PBEsol on a mesh, in VASP (171 atoms): 12,061 s on 32 vCPUs (Intel Xeon)."]}